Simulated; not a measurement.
{"formula": "CuB2O4", "space_group": "I-42d", "property": "surface energy and band edges", "of": {"face": "(1 1 0)", "terminations": ["CuO (out of CuO2), with B at 0.29 Å beneath it as cut", "O (out of CuO2), with B at 0.28 Å, O at 0.70 Å, O at 0.90 Å, CuBO at 1.34 Å, 2 O at 1.87 Å, 2 B at 2.01 Å, 2 O at 2.14 Å, CuBO at 2.68 Å, O at 3.11 Å, O at 3.31 Å, B at 3.73 Å, CuO2 at 4.04 Å and B at 4.34 Å beneath it as cut"]}, "method": {"name": "r²SCAN on a slab", "program": "dft"}, "notes": ["The cut shares one plane's atoms unevenly between the two sides, and a face that ends in a whole plane can have very different values.", "The cut breaks 8.8 B–O (1.47 Å) and 4.4 Cu–O (1.99 Å) bonds per nm², for the two new faces together.", "The slab's two sides differ, so its energy and stress are their means, and any pair of numbers is in the order of the terminations.", "The slab is bare and stoichiometric. A learned potential (PET-OMat) chose its cut.", "The remaining notes are on the crystal's structure and ground state.", "r²SCAN can choose the wrong magnetic order, or give one to a crystal that really has none."], "caution": "Some of these results are doubtful; see the notes after them.", "values": {"mean_surface_energy_J_per_m2": null, "ionisation_energy_eV": null, "electron_affinity_eV": null}, "structure": {"cell": {"a": 11.483, "c": 5.626}, "sites": [["Cu", "4a", 0, 0, 0], ["Cu", "8d", 0.4182, 0.25, 0.125], ["B", "8d", 0.9995, 0.25, 0.125], ["B", "16e", 0.1477, 0.6851, 0.4473], ["O", "8d", 0.2528, 0.25, 0.125], ["O", "8d", 0.5837, 0.25, 0.125], ["O", "16e", 0.0697, 0.6588, 0.2448], ["O", "16e", 0.074, 0.1879, 0.2979]], "relaxed_in": "r²SCAN", "starting_structure": "a measured one from the Crystallography Open Database", "slab": {"atoms": 126, "thickness_A": 24.4, "surface_cell": {"a": 5.63, "b": 8.59, "gamma": 70.9}}}, "ground_state": {"method": "r²SCAN", "program": "dft", "energy_above_hull_meV_per_atom": 0, "magnetic_order": "ferrimagnetic", "kind_of_order_is_decided_in_this_method": false}, "notes_on_the_results": {"notes": ["As cut, the slab has an electric field inside, from a polar cut or from charge that passes between its sides, and it wasn't relaxed. Another termination of this face needn't have one. Such a field tilts a slab's levels, and makes its energy depend on its thickness. So its figures are unreliable, and none is given as a value.", "The remaining notes are on the crystal's structure and ground state.", "The magnetic order is undecided, since the lowest states are too close to rank with confidence.", "The gap depends on the order: in r²SCAN and on the same k-points, another state, with opposed spins and no net moment, has a gap that is 0.13 eV wider.", "Without a U, the gap in r²SCAN of a compound with moments on an open d shell can be several times too narrow."], "on_the_method": {"known_error": "None applies, since it gives no value."}}, "run_times": {"this_property": ["The learned potential PET-OMat, first guess at the structure, which DFT may not use (42 atoms): 15 s on 4 vCPUs (AMD EPYC).", "The learned potential PET-OMat, screening and relaxations of candidate slabs, 9 runs: from 9 s (at most 96 atoms) to 9.4 min (at most 200 atoms, 8 faces) on 16 vCPUs (AMD EPYC), summing to 29 min.", "r²SCAN single point, 20 runs (spin-polarised): from 24 s (42 atoms, 32 k-points) to 8.1 min (210 atoms, 8 k-points, cell with vacuum) on 16 vCPUs (AMD EPYC), summing to 72 min.", "r²SCAN single point, 5 runs (spin-polarised, cell with vacuum): from 11 min to 27 min (both of those: 252 atoms, 25 k-points) on 32 vCPUs, summing to 76 min.", "r²SCAN relaxation in a fixed cell, 2 runs (spin-polarised, cell with vacuum, 5 steps): 56 s (84 atoms, 6 k-points) and 2.8 min (126 atoms, 12 k-points) on 16 vCPUs (AMD EPYC).", "r²SCAN single point with band energies, 2 runs (spin-polarised): 13 s (42 atoms, 24 k-points, bands at 1 k-point) and 6.4 min (126 atoms, 20 k-points, bands at 29 k-points, cell with vacuum) on 16 vCPUs (AMD EPYC).", "HSE06 single point with band energies (42 atoms, 24 k-points, bands at 3 k-points, spin-polarised): 3.0 min on 16 vCPUs (AMD EPYC).", "HSE06 single point (84 atoms, 6 k-points, spin-polarised, cell with vacuum): 4.2 min on 16 vCPUs (AMD EPYC).", "Together these used 72 vCPU-hours.", "These runs were for 7 cuts of its faces together."]}}